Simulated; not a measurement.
{"fragment": "Ru(C2H5)Cp(CO)2", "formula": "RuC9H10O2", "abbreviations": {"Cp": "cyclopentadienyl, C5H5"}, "face": "Ru(10-15)", "about": "Part of a network of reactions for the thermal atomic layer deposition of Ru on itself. The slab was cut from the crystal at rev-vdW-DF2's lattice (a = 2.711, c = 4.276 Å), and is 7.2 Å thick, with its lowest 50% of atoms held. It has narrow (0001) terraces, between steps of both close-packed sorts. In rev-vdW-DF2's tests of this slab with Cl, CO and an adatom, a finer k-mesh than the energies' moved an energy of adsorption by up to 0.01 eV (0.6%), a wider cell (where the site was the same) by 0.01 eV (0.6%), and more held layers by 0.13 eV (7.0%), where the percentages are of those energies' mean size.", "method": "Plane-wave PAW DFT. rev-vdW-DF2 made the structures and vibrations, from starts that learned potentials proposed, and r²SCAN+rVV10, optB88-vdW and RPBE are single points on those structures. optB88-vdW is close kin to rev-vdW-DF2, so their agreement shows little, and RPBE has no dispersion, so it binds large fragments too weakly. A star marks what is adsorbed. Each fragment is alone in its cell on a clean face, where a film that grows is crowded and rough. Energies are electronic, with no zero-point energy unless they say so. The slab is Ru100, with its lowest 50 atoms held, in a cell of 1.69 nm² by 25 Å, with a dipole correction. Its k-mesh is 2×2 shifted for structures and 2×2 shifted for energies, which are extrapolated from a Gaussian smearing of 0.2 eV. Each energy had a search for lower electronic states. rev-vdW-DF2's also tested for a magnet, and the other methods have spin only where it found one. Free molecules and solids were relaxed in rev-vdW-DF2 too, in cells and meshes of their own, and each method has one cutoff for them and the slab. Atoms count as bonded within 1.22 times the sum of their covalent radii plus 0.1 Å, and hollows of different stacking aren't told apart. Wavenumbers are with the slab held still, so by the reduced mass the stretch of a bond to one of its atoms is too low, by up to about half where that atom is much the lighter.", "search": "The learned potential PET-MAD relaxed 112 starts, which were made by bringing the free molecule down onto the face, and as that could put its centre on the slab, 72 more that were docked. It then tried 96 changes to the lowest. Another learned potential relaxed 144 more starts. DFT relaxed 4 of the proposed structures.", "known_errors": ["Against 9 binding energies of H, O and small molecules on Ru, Rh and Ir, derived from measurements, the mean absolute error was 0.33 eV (29% of the mean size) in rev-vdW-DF2, 0.49 (43%) in r²SCAN+rVV10, 0.33 (29%) in optB88-vdW and 0.29 (25%) in RPBE. In rev-vdW-DF2, all of them were too strong. RPBE's error is mostly that of NH₃ and two alkanes, which it binds too weakly or not at all. In rev-vdW-DF2, 7 differences between them of over 0.2 eV (0.61 on average) were 25% off, and 100% had the right sign. So rev-vdW-DF2 missed our pass mark (0.2 eV and 25%, with differences under 50% off and 85% right in sign). Trends between faces are barely tested. No measured case had a halogen, a precursor or a large ligand, or was on Mo or a compound.", "In all 26 whole reactions that were checked against tabulated enthalpies (of metal halides, carbonyls and RuO₄), all four methods put the way from the gaseous precursor to the film too far uphill, by a mean 1.6 to 1.9 eV a molecule (47% to 57% of the mean size). Their spread doesn't show this error, and how it's shared among the steps is unknown.", "A random 75 early fragments were searched again, about three times as hard and from another seed. In rev-vdW-DF2 that found a state over 0.1 eV lower (3% of a mean formation energy) in 6 of them, by at most 0.8 eV. The larger ones among them had had about 50 to 65 starts on PET-MAD, where later ones have 112."], "first_starts_that_became_something_else_on_PET-MAD": {"Ru(C2H5)Cp(CO)* + CO*": 2, "Ru(cyclo[CCHCHCHCH])(C2H5)(CO)2* + H*": 1}, "formation_energy_eV": {"reaction": "Ru(solid) + 9 CH4(g) + 2 H2O(g) → Ru(C2H5)Cp(CO)2* + 15 H2(g)", "rev-vdW-DF2": 7.71, "r²SCAN+rVV10": 8.52, "optB88-vdW": 7.62, "RPBE": 11.42, "range": "3.80 eV, 43% of their mean size (0.90 eV without RPBE)", "signs": "agree"}, "in_rev-vdW-DF2": {"bonded": "Ru to 4 Ru; C to 1 Ru (×4); O to 1 Ru (×2); C to 3 Ru", "bonds_to_the_slab_Å": {"Ru1–Ru(s)": [2.56, 2.65, 3.02, 3.14], "C9–Ru(s)": [2.33], "C15–Ru(s)": [2.4], "C17–Ru(s)": [2.18], "C19–Ru(s)": [2.05], "O20–Ru(s)": [2.08], "C21–Ru(s)": [2.09, 2.28, 2.3], "O22–Ru(s)": [2.13]}, "own_bonds_Å": {"Ru1–C2": 2.17, "C2–C5": 1.52, "Ru1–C11": 2.21, "C9–C11": 1.47, "Ru1–C13": 2.18, "C11–C13": 1.44, "C13–C15": 1.46, "C9–C17": 1.44, "C15–C17": 1.47, "Ru1–C19": 1.94, "C19–O20": 1.24, "Ru1–C21": 2.02, "C21–O22": 1.27}, "bader_charge_e": -1.11, "bader_charges_e": {"Ru1": 0.63, "C2": -0.12, "C5": 0.03, "C9": -0.12, "C11": -0.12, "C13": -0.12, "C15": -0.14, "C17": -0.12, "C19": 0.54, "O20": -1.13, "C21": 0.37, "O22": -1.06}, "work_function_eV": {"clean": 4.87, "with_it": 4.63}, "d_band_centre_of_the_bonded_atoms_when_clean_eV": -1.4, "largest_move_of_a_slab_atom_Å": 0.26, "wavenumbers_cm-1": "56 64 89 100 110 122 143 165 174 178 194 241 265 269 284 297 307 341 375 402 411 446 454 488 550 560 592 664 694 709 737 762 773 835 853 905 926 936 947 991 996 1015 1035 1123 1209 1216 1265 1291 1319 1325 1331 1365 1388 1400 1421 1468 2765 2925 2940 2987 3005 3036 3050 3078 3105 3123", "poses_and_their_eV_above_it_on_the_structures_mesh": [["Ru to 4 Ru; C to 1 Ru (×4); O to 1 Ru (×2); C to 3 Ru", 0.0], ["Ru to 3 Ru; C to 1 Ru (×2); C to 2 Ru; O to 1 Ru (×2)", 0.26], ["Ru to 3 Ru; C to 1 Ru (×2); H to 1 Ru; C to 3 Ru; O to 1 Ru (×2)", 0.36], ["Ru to 3 Ru; C to 2 Ru; C to 1 Ru (×3); O to 1 Ru", 0.71]]}, "run_times": ["a search for a fragment's poses with the learned potential PET-MAD (122 atoms): 2,779 s on 16 vCPUs (AMD EPYC).", "relaxations with a learned potential, and not DFT (122 atoms): 42 s on one shared H100.", "rev-vdW-DF2 relaxation of a slab, 5 runs (100 to 122 atoms): 60 to 2,997 s each on 16 vCPUs (AMD EPYC, Intel Xeon).", "rev-vdW-DF2 single point on a slab, with a search for lower electronic states, 3 runs (100 to 122 atoms): 44 to 722 s each on 16 vCPUs (AMD EPYC).", "r²SCAN+rVV10 single point on a slab, with a search for lower electronic states, 2 runs (100 to 122 atoms): 226 to 603 s each on 16 vCPUs (AMD EPYC, Intel Xeon).", "optB88-vdW single point on a slab, with a search for lower electronic states, 2 runs (100 to 122 atoms): 54 to 74 s each on 16 vCPUs (AMD EPYC).", "RPBE single point on a slab, with a search for lower electronic states, 2 runs (100 to 122 atoms): 59 to 64 s each on 16 vCPUs (AMD EPYC, Intel Xeon).", "rev-vdW-DF2 force constants of an adsorbate by finite differences in the DFT code, 4 runs (122 atoms): 1,503 to 1,912 s each on 16 vCPUs (AMD EPYC, Intel Xeon)."]}